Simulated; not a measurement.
{"property": "capture of carriers at a defect's level", "host": "α-quartz SiO₂", "formula": "SiO2", "space_group": "P3_221", "defect": "N on a site of O next to an interstitial Na", "symbol": "N_O–Na_i", "level": "(-1/-2)", "method": "Every value is calculated by DFT, and not measured, in our plane-wave PAW DFT code. Each is under its method's name: the screened hybrid HSE06; DD-r²SCAN, which is r²SCAN with a share of 1/ε∞ = 0.417 of unscreened exact exchange; the middle-range hybrid HISS; or plain r²SCAN, whose gap is too narrow. The cell has 144 sites, on r²SCAN's lattice, with one mean-value k-point and smooth cutoffs centred on 510 eV (HSE06 and HISS) and 540 eV (DD-r²SCAN and r²SCAN). Each charge's start came from a search of many sites, shapes and spins in r²SCAN and HSE06, on an earlier build. HSE06 relaxed those starts. To find two states that a downhill path joins, one charge's structure is then given the other charge and relaxed. Each method relaxed both states at those spins, and followed each along the line through the minima, with closed shells kept unpolarised. Lower electronic states were searched for at both minima's structures, and not at the other points. The points take a looser SCF tolerance than the default, which moved a test's energy by under 0.2 meV. Where the carrier leaves its orbital on the defect, the difference of the two curves is extended as a straight line. Levels have Kumagai and Oba's correction (Phys. Rev. B 89, 195205), and count from that method's own band edges. The ions beyond the cell are added, as a second vibration that a point charge displaces, to the relaxation energies, Huang–Rhys factors, light, barriers and cross-sections. Cross-sections follow Alkauskas, Yan and Van de Walle (Phys. Rev. B 90, 075202), on each method's anharmonic curves. All take HSE06's electron–phonon coupling with the bands within 26 meV of the edge, uncorrected for the cell's charge, and a point charge's Sommerfeld factor at HSE06's harmonic mean mass. That analysis is by our own code. There is no spin–orbit coupling, dispersion term, vibrational entropy or narrowing of the gap by vibrations.", "lab_check": {"result": "This kind missed most of the marks that were set before it was compared with measurements. Only its levels passed. The figures are HSE06's, mostly for Si, Ge and GaN, and no gate oxide or silicon nitride was checked.", "levels": "Passed in HSE06 and DD-r²SCAN, and missed in the other two. 55 of 57 were found, and missed by 0.13 eV on average (10% of the gap), and by up to 0.67. DD-r²SCAN's missed by 0.13, HISS's by 0.18 and r²SCAN's by 0.28. Differences within a host missed by 0.14 eV, which is 90% of their mean size, though those over 0.2 eV had the right sign in 93% of pairs. The only three in oxides (Ga₂O₃ and ZnO) were all about 0.4 eV too shallow (34 to 71% of their depth). HSE06's gaps of GaN and AlN are 8% too narrow, and the other hybrids' 5 to 16% too wide. Oxides' gaps may be further off.", "relaxation_energies": "Missed. 20 were too large by 0.17 eV on average (53% of the measured mean), as an offset and not a factor, and the other hybrids' were larger still. In GaN about 0.07 eV of that comes from how the measured ones are defined. Changes within a host were good to 28%, and those over 0.1 eV had the right sign in 96% of pairs. Ten phonon energies were 37% too low, largely as they leave out the ions beyond the cell.", "light": "Missed. All 16 energies were too low, by 0.45 eV on average (17%; DD-r²SCAN's missed by 12% and HISS's by 11%) and by up to 1.3 in ZnO, though changes over 0.2 eV within a host all had the right sign. Ten widths in GaN were within 11% on average, but their order was unreliable.", "cross_sections": "Missed badly. 30 of 44 got a value. The 16 that release under three times their relaxation energy were off by a median factor of 10, and by up to 10⁵. The other 14 were off by a median factor of about 6,000, and by up to 10¹⁰ or more, nearly all too low, as were all 7 at attractive centres.", "barriers": "Missed. The cross-sections' own had a value for only 11, which missed by 0.02 eV on average, or as much as their size. Of the 16 classical barriers on the curves, 8 were under 0.1 eV, and the rest were 0.12 to 2.3 eV. So a high barrier or a small cross-section here doesn't show that the real capture is slow."}, "known_error": "A random sample, of 69 levels of 25 defects, was repeated in HSE06 in a cell about twice as large, at one k-point. In gaps over 2 eV the levels moved by 0.3% of the gap on average, the relaxation energies by 1.5% of their mean and the barriers by 5% of theirs. In narrower gaps those were 1.3%, 7% and 27%, the last mostly in a few cases. Cross-sections typically moved under twofold, but at worst by over 10⁵ (in Ge). By the later, fuller set of those repeats, about one in nine distances between the minima, and one in seven Huang–Rhys factors, moved by 10% or more. Searching 26 crossings in all coordinates changed their barriers by about 20% of their mean, and lowered 5 by over 0.1 eV. In a small cell, VASP's HSE06 repeated 172 sums of the two relaxation energies to 0.3% of their mean in the wider gaps, and to 0.5% in the narrower. In one more it ended in another electronic state, and was 55% higher. A barrier that rests on an extended curve is rough. Searching 61 defects again, with three times the random moves, found a lower state at 7 of their 183 stable charges (4%).", "definitions": "Q is the mass-weighted distance along the straight line from the higher charge's minimum (x = 0) to the lower's (x = 1). A charge's relaxation energy is its energy at the other's structure above its own minimum. Its phonon energy is from the cell's curvature along Q about that minimum, and its Huang–Rhys factor counts the phonons in its relaxation. A barrier on the curves is the least classical energy at which the two states meet, with the carrier at its band's edge. Tunnelling or a crossing off the line can make a real activation energy far lower, and a repulsive centre's field adds to it. Marcus's is (released − λ)²/4λ, for the mean relaxation energy λ, where the two are within twofold. A capture is inverted if it releases more than the final charge's relaxation energy. Light's energies are vertical ones, between the level and that band's edge. They're given where they lie in the gap and both charges keep the carrier on the defect, and don't show that it glows. A width is at half height, for a Gaussian. It takes one vibration along the line for all those in the cell, and so is narrower than they would give wherever soft and stiff ones both take part. A cross-section is for direct capture by many phonons alone, into one final structure, and is the coefficient over √(3kT/m), with the density-of-states mass. It leaves out capture through excited or hydrogen-like states, other vibrations, Auger capture and light, so a real one can be far larger. The carrier is taken to be in its band, though many oxides trap holes by themselves. A host's atom between the sites, with an empty site beside it, has sometimes just swung aside by about 1 Å, with its bonds whole. A small v is a vacancy.", "notes_with_values_in_HSE06_unless_they_name_another_method": ["Some of these results are doubtful; see the notes after them."], "band_gap_eV": {"HSE06": 7.82, "DD-r²SCAN": 10.58, "HISS": 8.97, "r²SCAN": 6.61}, "level_above_valence_band_eV": {"HSE06": 7.35, "DD-r²SCAN": 9.42, "HISS": 8.28, "r²SCAN": 6.59}, "distance_between_the_minima_u½Å": {"HSE06": 6.89, "DD-r²SCAN": 7.11, "HISS": 6.98, "r²SCAN": 7.01}, "longest_move_of_an_atom_Å": {"HSE06": 1.02, "DD-r²SCAN": 1.05, "HISS": 1.03, "r²SCAN": 1.01}, "part_of_each_relaxation_energy_from_ions_beyond_the_cell_eV": 0.33, "states": [{"charge": -1, "net_spin_μB": 1, "structure_in_HSE06": "One Na lies between the sites, with 4 O at 2.25 to 2.81 Å, 1 N at 2.28 Å and 3 Si at 2.76 to 2.80 Å. One N lies on a 2-fold site of O, with 2 Si at 1.62 to 1.63 Å and 1 Na at 2.28 Å. Those two atoms are 2.28 Å apart.", "relaxation_energy_eV": {"HSE06": 2.66, "DD-r²SCAN": 2.89, "HISS": 2.82, "r²SCAN": 2.62}, "phonon_energy_meV": {"HSE06": 40, "DD-r²SCAN": 42, "HISS": 41, "r²SCAN": 39}, "Huang_Rhys_factor": {"HSE06": 61.0, "DD-r²SCAN": 64.0, "HISS": 63.0, "r²SCAN": 62.0}}, {"charge": -2, "net_spin_μB": 0, "structure_in_HSE06": "One O lies between the sites, with 2 Si at 1.60 to 1.82 Å and 1 Na at 2.47 Å. One Na lies between the sites, with 4 O at 2.28 to 2.90 Å, 1 N at 2.32 Å and 4 Si at 2.74 to 2.88 Å. One N lies on a 2-fold site of O, with 2 Si at 1.62 to 1.63 Å and 1 Na at 2.32 Å. A 2-fold site of O is empty, 1.56 Å from the O, 1.59 Å from the Na and 3.75 Å from the N. Of the host's other atoms, these have drawn together: Si–Si from 3.06 to 2.47 Å.", "relaxation_is_a_rough_one_from_an_extended_curve_in": "r²SCAN", "relaxation_energy_eV": {"HSE06": 1.79, "DD-r²SCAN": 1.97, "HISS": 1.98, "r²SCAN": 1.54}, "phonon_energy_meV": {"HSE06": 45, "DD-r²SCAN": 46, "HISS": 46, "r²SCAN": 42}, "Huang_Rhys_factor": {"HSE06": 35.0, "DD-r²SCAN": 38.0, "HISS": 39.0, "r²SCAN": 31.0}}], "electron_capture": {"reaction": "N_O–Na_i(-1) + e⁻ → N_O–Na_i(-2)", "centre": "repulsive", "energy_released_eV": {"HSE06": 0.47, "DD-r²SCAN": 1.16, "HISS": 0.69, "r²SCAN": 0.02}, "Marcus's_barrier_eV": {"HSE06": 0.35, "DD-r²SCAN": 0.16, "HISS": 0.3, "r²SCAN": 0.51}, "absorbed_light_that_frees_the_carrier_eV": {"HSE06": 3.13, "DD-r²SCAN": 4.05, "HISS": 3.51, "r²SCAN": 2.64}, "doubts_on_the_cross_section": "A point charge overstates the repulsion of so heavy or weakly screened a carrier.", "direct_multiphonon_cross_section_at_300_K_cm²": {"HSE06": "under 1e-24", "DD-r²SCAN": 1.9e-21, "HISS": "under 1e-24", "r²SCAN": "under 1e-24"}, "in_HSE06": {"coupling_eV_per_u½Å": 0.044, "coupling_taken_at": "N_O–Na_i(-2)", "Sommerfeld_factor_at_300_K": 3.5e-05}}, "hole_capture": {"reaction": "N_O–Na_i(-2) + h⁺ → N_O–Na_i(-1)", "centre": "attractive", "energy_released_eV": {"HSE06": 7.35, "DD-r²SCAN": 9.42, "HISS": 8.28, "r²SCAN": 6.59}, "barrier_on_the_curves_eV": {"HSE06": "over 2.5", "DD-r²SCAN": "over 2.5", "HISS": "over 2.5", "r²SCAN": "over 2.5"}, "Marcus's_barrier_eV": {"HSE06": "over 2.5", "DD-r²SCAN": "over 2.5", "HISS": "over 2.5", "r²SCAN": 2.44}, "emitted_light_eV": {"HSE06": 4.69, "DD-r²SCAN": 6.53, "HISS": 5.46, "r²SCAN": 3.96}, "its_width_at_0_K_eV": {"HSE06": 0.53, "DD-r²SCAN": 0.53, "HISS": 0.53, "r²SCAN": 0.53}, "doubts_on_the_cross_section": "An attractive centre often captures much faster through its hydrogen-like states.", "direct_multiphonon_cross_section_at_300_K_cm²": {"HSE06": "under 1e-24", "DD-r²SCAN": "under 1e-24", "HISS": "under 1e-24", "r²SCAN": "under 1e-24"}, "in_HSE06": {"coupling_eV_per_u½Å": 0.011, "coupling_taken_at": "N_O–Na_i(-1)", "Sommerfeld_factor_at_300_K": 130.0}}, "agreement_between_methods": {"the_level_lies": {"in the gap's upper half": "HSE06, DD-r²SCAN, HISS and r²SCAN"}, "the_lower_barrier_on_the_curves_is": {"the electron's": "HSE06, DD-r²SCAN, HISS and r²SCAN"}, "the_electron's_capture_is": {"not inverted": "HSE06, DD-r²SCAN, HISS and r²SCAN"}, "the_hole's_capture_is": {"inverted": "HSE06, DD-r²SCAN, HISS and r²SCAN"}, "range_of_λ_among_the_hybrids_as_percent_of_its_mean": 9}, "atoms_in_HSE06": {"orbital_that_takes_the_carrier": "By Löwdin's projections at x = 0.44 and one k-point, which can make like atoms differ, it has 53% on Si4 (mostly p), 11% on O1 (mostly p), 11% on Na1 (mostly s) and 8% on O4 (mostly p), and 2% on the half of the atoms that is furthest from the defect.", "bonds_and_near_distances_that_change_most_Å_from_-1_to_-2": ["O1–Si5 3.092 → 1.820", "O1–Si4 1.767 → 2.790", "O3–Na1 2.813 → 3.234", "Si5–Si3 2.888 → 2.467", "O2–Na1 3.199 → 2.896", "O1–Na1 2.266 → 2.471"], "columns": "atom | place at x = 0, in Å from the defect's middle | move to x = 1, in Å | moments at x = 0 and 1, in μB | Bader charges likewise", "nearest_atoms": ["Na1 | -0.24 -0.84 -0.73 | -0.30 -0.04 0.33 | 0.09 0.00 | 0.84 0.84", "N1 | 0.24 0.84 0.73 | 0.00 0.07 0.12 | 0.00 0.00 | -2.35 -2.35", "Si1 | 1.27 1.44 -0.37 | -0.06 -0.04 0.02 | 0.00 0.00 | 3.30 3.29", "Si2 | -1.22 1.09 1.39 | -0.02 0.06 0.07 | 0.00 0.00 | 3.30 3.30", "O1 | -2.25 -1.89 -0.73 | -0.26 -0.36 0.92 | 0.12 0.00 | -1.69 -1.67", "O2 | -1.83 -0.32 2.00 | 0.06 0.08 0.15 | 0.00 0.00 | -1.69 -1.69", "Si3 | -1.55 -3.23 -0.28 | 0.06 -0.22 0.20 | 0.02 0.00 | 3.33 3.30", "Si4 | -2.63 -0.98 -2.20 | 0.10 0.03 -0.08 | 0.45 0.00 | 2.65 1.83", "O3 | 1.27 -2.01 -2.79 | -0.04 -0.03 -0.04 | 0.01 0.00 | -1.69 -1.69", "O4 | -2.23 -0.24 -3.69 | 0.06 0.01 -0.09 | 0.13 0.00 | -1.69 -1.70", "O5 | -3.64 0.15 -1.52 | 0.00 0.04 -0.11 | 0.03 0.00 | -1.68 -1.68", "O6 | -2.39 -3.85 0.95 | 0.16 -0.53 0.09 | 0.01 0.00 | -1.67 -1.66", "Si5 | -3.81 -3.34 1.52 | 0.27 0.07 -0.22 | 0.00 0.00 | 3.35 3.34"]}, "curves_in_HSE06": {"columns": "x | Q in u½Å | the cell's energy in eV above its own minimum, of N_O–Na_i(-1) | of N_O–Na_i(-2). Brackets mark a point that the curve leaves out, as one charge's electrons are changing their state there or before it, and a dash one that wasn't obtained.", "points": ["-0.42 | -2.89 | 2.648 | (4.294)", "-0.33 | -2.27 | 1.443 | (3.138)", "-0.23 | -1.61 | 0.640 | (2.347)", "-0.14 | -0.99 | 0.212 | (1.875)", "0.00 | 0.00 | 0.000 | 1.459", "0.11 | 0.77 | 0.091 | 1.275", "0.22 | 1.53 | 0.316 | 1.133", "0.33 | 2.30 | 0.615 | 0.996", "0.44 | 3.06 | 0.943 | 0.847", "0.56 | 3.83 | 1.267 | 0.676", "0.67 | 4.60 | 1.559 | 0.481", "0.78 | 5.36 | 1.813 | 0.274", "0.89 | 6.13 | 2.047 | 0.089", "1.00 | 6.89 | 2.328 | 0.000", "1.15 | 7.93 | 3.050 | 0.304", "1.20 | 8.29 | 3.504 | 0.632", "1.28 | 8.82 | 4.497 | 1.459", "1.35 | 9.28 | 5.842 | 2.673"]}, "host_crystal": {"primitive_cell_Å": ["4.9192 0.0000 0.0000", "-2.4596 4.2602 0.0000", "0.0000 0.0000 5.4160"], "supercell_matrix": [[-2, 1, 0], [-2, -3, 0], [2, 1, 2]], "nearest_image_Å": 13, "means_over_directions_in_r²SCAN": {"optical_permittivity": 2.4, "static_permittivity": 4.5, "mean_longitudinal_optical_phonon_meV": 124}, "masses_of_one_band_and_valley_in_HSE06": {"electron": {"density_of_states": 0.49, "harmonic_mean": 0.49}, "hole": {"density_of_states": 4.2, "harmonic_mean": 3.0}}}, "notes_on_the_results": {"notes_with_values_in_HSE06_unless_they_name_another_method": ["N_O–Na_i(-1) is never the lowest charge (a negative U), by at least 0.78 eV: 0 and -2 are equal at 7.51 eV from the valence band's edge.", "This N_O–Na_i(-2) lies 0.62 eV above the lowest that was found at that charge, and so is metastable. The level between the two charges' lowest states is at 6.73 eV from the valence band's edge.", "In the search for starts this pair at -2 lay above its separated parts at every Fermi level, so there it isn't bound, and would last only while they can't move.", "In HSE06, DD-r²SCAN, HISS and r²SCAN an atom moves by over 0.6 Å, so one straight vibration describes the change only roughly.", "A level that involves a strongly relaxed state can depend on the cell. "]}, "run_times": ["HSE06 relaxation and search for lower electronic states in our DFT code, 4 runs (145 atoms): 24 to 31 s each on one H100.", "HSE06 in our DFT code: both charges' relaxations, the points of both curves, and the searches for lower electronic states (145 atoms): 185 s on one H100.", "HSE06 relaxation of the perfect supercell, and band edges in the primitive cell, in our DFT code (144 atoms): 15 s on one H200.", "HSE06 electron–phonon couplings with the band edges in our DFT code (145 atoms): 105 s on one H100.", "DD-r²SCAN in our DFT code: both charges' relaxations, the points of both curves, and the searches for lower electronic states (145 atoms): 287 s on one H100.", "DD-r²SCAN relaxation of the perfect supercell, and band edges in the primitive cell, in our DFT code (144 atoms): 14 s on one H200.", "HISS in our DFT code: both charges' relaxations, the points of both curves, and the searches for lower electronic states (145 atoms): 248 s on one H100.", "HISS relaxation of the perfect supercell, and band edges in the primitive cell, in our DFT code (144 atoms): 24 s on one H200.", "r²SCAN in our DFT code: both charges' relaxations, the points of both curves, and the searches for lower electronic states (145 atoms): 871 s on 32 vCPUs (AMD EPYC 9755).", "r²SCAN relaxation of the perfect supercell, and band edges in the primitive cell, in our DFT code (144 atoms): 10 s on 32 vCPUs (AMD EPYC)."]}